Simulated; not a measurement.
{"formula": "BaCaPt8B2", "space_group": "P6/mmm", "property": "orbital make-up of the electronic states", "method": {"name": "r²SCAN, with Löwdin's projections of the states", "program": "our DFT code", "known_error": "In our tests on 61 crystals, our DFT code and VASP agreed within 0.05 eV on a centre and 1 point on a share nine times in ten, but another choice of orbitals often changes a share by 10 to 60% of itself, and typically moves a centre by 0.1 eV, or by 0.3 for an early metal's d and 0.7 for a metal's p."}, "notes": ["Our DFT code projects the states on free atoms' orbitals, made orthogonal by Löwdin's method, and our own script averages over energy, so counts and shares are approximate.", "A shell's centre is the mean energy of the middle 80% of its filled states, over all its element's atoms, and its marks are the means around their 10% and 90% points. Its count includes its share of the bonds, so a formally empty shell has one too.", "Energies are from the Fermi level, and states are counted down to −12 eV, or −17 for Ba 5p and B 2p. A shell may have gaps between its marks, so its centre is a mean and needn't be a level. Weight in a distant band can pull a mark far out, and the centre too.", "Densities of states are of both spins, and are converged to about 5%, except beside narrow peaks and in dips. Those at the Fermi level are averaged over about 0.1 eV, so beside a steep edge they take in its tail.", "The rest of the states lies in shells that aren't named, such as most elements' outer s, or in no orbital, as between the atoms. Most metals' empty p shells aren't projected on, so their neighbours' counts and shares take in part of that weight.", "The empty d shells of Ba and Ca are projected on for the shares, and not for the counts.", "The d shells of Ba and Ca are wide enough to take in part of the neighbours' states, so their weight at the Fermi level can be too high.", "These states are calculated without spin–orbit coupling, which would split Ba 5p and Pt 5d."], "values": {"filled_shells": {"Ba 5p": {"electrons_per_atom": 6.0, "centre_eV": -12.53, "lower_mark_eV": -12.6, "upper_mark_eV": -11.0}, "Pt 5d": {"electrons_per_atom": 9.0, "centre_eV": -3.23, "lower_mark_eV": -5.9, "upper_mark_eV": -0.9}, "B 2p": {"electrons_per_atom": 2.6, "centre_eV": -5.31, "lower_mark_eV": -7.6, "upper_mark_eV": -1.2}}, "states_at_the_fermi_level_per_eV_per_atom": 0.43, "mean_states_per_eV_per_atom_in_ranges_from_the_fermi_level": {"−1.5 to 0 eV": 0.87, "−0.3 to 0 eV": 0.55, "0 to 0.3 eV": 0.32, "0 to 1.5 eV": 0.32}, "shares_at_the_fermi_level_percent": {"Pt 5d": 77, "B 2p": 6, "Ba 5d": 2, "Ca 3d": 1, "the rest": 13}, "states_at_the_fermi_level_per_eV_per_atom_of_its_element": {"Ba 5d": 0.11, "Ca 3d": 0.06, "Pt 5d": 0.5, "B 2p": 0.16}}, "structure": {"cell": {"a": 5.557, "c": 7.507}, "sites": [["Ba", "1a", 0, 0, 0], ["Ca", "1b", 0, 0, 0.5], ["Pt", "2c", "1/3", "2/3", 0], ["Pt", "6i", 0.5, 0, 0.3047], ["B", "2d", "1/3", "2/3", 0.5]], "relaxed_in": "r²SCAN", "starting_structure": "a calculated one from the Open Quantum Materials Database"}, "ground_state": {"method": "r²SCAN", "program": "our DFT code", "energy_above_hull_meV_per_atom": 0, "magnetic_order": "none"}, "notes_on_the_results": {"notes": ["Within 1.5 eV of the Fermi level the density of states, per eV and atom and averaged over about 0.1 eV, is highest (1.18) at −0.70 eV. It stays above half of that from −1.53 to −0.18 eV, which reaches beyond those 1.5 eV. Within 1.5 eV of the Fermi level it is lowest (0.19) at +0.40 eV."]}, "run_times": {"this_property": ["Our DFT code, r²SCAN single point with density of states, 2 runs (12 atoms, 320 k-points, 1,764-point k-mesh for the density of states): 16 s each on 16 vCPUs (AMD EPYC).", "Of these, the runs added for the analysis of the shells (methods run: r²SCAN) used 4.3 vCPU-minutes.", "Of these, the runs added for the analysis of the Fermi level (methods run: r²SCAN) used 4.3 vCPU-minutes.", "A calculation may also rest on runs that weren't added for it."]}}